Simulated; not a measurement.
{"formula": "La8Ir5Pd", "space_group": "I-4", "property": "Mössbauer parameters", "of": {"nucleus": "193Ir"}, "method": {"name": "r²SCAN", "program": "dft", "known_error": "These runs use's own PAW data, which differ from the ground state's."}, "notes": ["Spin–orbit coupling is left out, which can move the gradients at and beside Ir. In our tests it moved some heavy elements' by next to nothing, and Bi's in Bi₂Se₃ by over half."], "values": {"sites": {"Ir1": {"isomer_shift_mm_per_s": 2.93, "quadrupole_splitting_mm_per_s": -4.1, "Vzz_1e21_V_per_m2": -26.6, "asymmetry": 0, "Vzz_axis": "along c"}, "Ir2": {"isomer_shift_mm_per_s": 2.95, "quadrupole_splitting_mm_per_s": -4.32, "Vzz_1e21_V_per_m2": -27.8, "asymmetry": 0.18, "Vzz_axis": "at right angles to c"}}, "mean_isomer_shift_mm_per_s": 2.95}, "structure": {"cell": {"a": 9.062, "c": 8.955}, "sites": [["La", "8g", 0.0568, 0.3033, 0.9281], ["La", "8g", 0.0588, 0.1871, 0.3213], ["Ir", "2a", 0, 0, 0], ["Ir", "8g", 0.1296, 0.2478, 0.623], ["Pd", "2c", 0, 0.5, 0.25]], "relaxed_in": "r²SCAN", "starting_structure": "a calculated one from the Alexandria database"}, "ground_state": {"method": "r²SCAN", "program": "dft", "energy_above_hull_meV_per_atom": 0, "magnetic_order": "none"}, "notes_on_the_results": {"notes": ["The parameters are for atoms at rest. Velocities are for the γ ray of 73 keV. The splitting has the sign of eQVzz, for the ground level's tabulated quadrupole moment Q of +751 mb (Stone, IAEA, INDC(NDS)-0833, 2021). A site's number counts its element's sites in the structure's order.", "By Löwdin's projections in the DFT code, Ir1's d orbitals hold 8.17 electrons, and dxy + dx²−y² − (dxz + dyz)/2 − dz² is −0.05, with z along the axis of Vzz; Ir2's d orbitals hold 8.17 electrons, and dxy + dx²−y² − (dxz + dyz)/2 − dz² is −0.06, with z along the axis of Vzz. These counts move charge from anions to cations, so they compare only between sites with like neighbours, and to about 0.03 electron. A positive imbalance makes Vzz more positive, but uneven p orbitals, which aren't counted, often outweigh it.", "The isomer shift is against Ir metal, from the density at the nucleus by a straight line that is fitted to the measured shifts of 7 sites. So few sites make the known error itself unsure, and five of them are complex ions, which we calculated in salts of our own choice."]}, "run_times": {"this_property": ["r²SCAN single point with electric field gradients (14 atoms, 500 k-points): 3.0 min on 4 vCPUs (Intel Xeon).", "r²SCAN single point with electric field gradients on a coarser k-mesh as a check (14 atoms, 256 k-points): 2.7 min on 4 vCPUs (Intel Xeon).", "r²SCAN single point (14 atoms, 256 k-points): 33 s on 16 vCPUs (AMD EPYC).", "Together these used 31 vCPU-minutes."]}}